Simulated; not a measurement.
{"formula": "K3Fe2Cl8", "space_group": "P-1", "property": "relaxed structure and formation energy", "method": {"name": "r²SCAN+U+rVV10 (U = 2.5 eV on Fe)", "program": "dft", "known_error": "On oxides and halides with a U in our tests, it missed measured formation enthalpies by 0.03 eV per atom and volumes by 2% on average. Its competing phases and elements may have used any of our builds. Put on one zero, their energies agreed within 0.13 meV per atom in nine of ten, but about one magnetic run in fifty ended in another state."}, "notes": ["A learned potential took the relaxation's first steps, and DFT finished it. No distortion of lower symmetry was looked for, except any that an order of spins or orbitals brings, so the crystal may be unstable against one.", "The hull is built from a list of measured and predicted phases of these elements, in the same method. Most of those were relaxed by a learned potential and then loosely by DFT, which in a few left the potential's cell as it was.", "The energies of the metals with a U, and of O₂, F₂ and Cl₂, each have a shift that is fitted to measured formation enthalpies.", "The states at the Fermi level are averaged over about 0.1 eV.", "A label such as K1 counts that element's sites, in the structure's order.", "The formation energy is relative to bcc K, Fe's fitted energy and Cl₂'s fitted energy.", "r²SCAN+U+rVV10 can choose the wrong magnetic order, or give one to a crystal that really has none.", "With a U, an order of the d orbitals can distort a crystal far more than it really does."], "caution": "Some of these results are doubtful; see the notes after them.", "structure": {"cell": {"a": 7.001, "b": 7.02, "c": 9.402, "alpha": 111.61, "beta": 90.11, "gamma": 119.56}, "sites": [["K", "1a", 0, 0, 0], ["K", "2i", 0.2005, 0.4011, 0.6009], ["Fe", "2i", 0.4086, 0.8142, 0.2198], ["Cl", "2i", 0.2071, 0.5263, 0.3047], ["Cl", "2i", 0.2189, 0.0096, 0.6898], ["Cl", "2i", 0.3204, 0.6387, 0.9571], ["Cl", "2i", 0.3252, 0.1033, 0.3108]], "relaxed_in": "r²SCAN+U+rVV10 (U = 2.5 eV on Fe)", "before_relaxation": {"source": "a calculated one from the Alexandria database", "space_group": "R-3m", "cell": {"a": 7.215, "c": 26.185}, "sites": [["K", "3a", 0, 0, 0], ["K", "6c", 0, 0, 0.203], ["Fe", "6c", 0, 0, 0.406], ["Cl", "6c", 0, 0, 0.3208], ["Cl", "18h", 0.1638, 0.8362, 0.1017]]}}, "values": {"formation_energy_eV_per_atom": -1.629, "energy_above_hull_meV_per_atom": 45, "band_gap_eV": 0.0, "states_at_fermi_level_per_eV_per_atom": 0.74, "unenhanced_sommerfeld_coefficient_mJ_per_K2_per_mol_of_atoms": 1.74, "density_g_per_cm3": 2.34, "volume_Å3_per_atom": 28.0, "magnetic_order": "antiferromagnetic", "kind_of_order_is_decided_in_this_method": false, "net_moment_μB_per_formula_unit": 0.0, "dimensions_of_bonding": 3, "is_polar": false, "nearest_neighbours_Å": {"Fe–Cl": 2.24, "K–Cl": 3.03}, "neighbours": {"K1": "6 Cl (4 at 3.30 and 2 at 3.32 Å)", "K2": "7 Cl at 3.03 to 3.21 Å", "Fe": "4 Cl (1 at 2.24 and 3 at 2.26 Å) [FeCl₄ tetrahedron]", "Cl1, Cl2 and Cl4": "1 Fe at 2.26 Å and 3 K at 3.19 to 3.32 Å", "Cl3": "1 Fe at 2.24 Å and 1 K at 3.03 Å"}, "lowest_mixture_of_other_formulas": [{"formula": "KFeCl4", "space_group": "P2_1/c", "share_of_atoms": 0.462, "formation_energy_eV_per_atom": -1.492, "structure_is_from": "the Materials Project"}, {"formula": "KFeCl3", "space_group": "Pnma", "share_of_atoms": 0.385, "formation_energy_eV_per_atom": -1.671, "structure_is_from": "the Materials Project"}, {"formula": "KCl", "space_group": "Fm-3m", "share_of_atoms": 0.154, "formation_energy_eV_per_atom": -2.232, "structure_is_from": "the Materials Project"}], "energy_above_that_mixture_meV_per_atom": 45}, "notes_on_the_results": {"notes": ["The crystal's relaxation began in space group R-3m with 13 atoms in the primitive cell, and didn't keep that symmetry.", "Another structure of this formula, one from Alexandria in space group R-3m, lies 5 meV per atom above the crystal, which counts as a tie, and has nearly the same volume.", "The magnetic order is undecided, since the lowest states are too close to rank with confidence.", "Occupations of the d shells' natural orbitals, out of 1 for each spin, with U = 2.5 eV on Fe: Fe, majority 1.00 × 5 and minority 0.59, 0.16, 0.15, 0.12, 0.08.", "The electrons with a U may settle in several states, and this is the lowest that a search found in this cell. The orbitals with a U have less symmetry than the starting structure, and the atoms were free to follow.", "Any gap is under 0.05 eV. Its Fermi level lies less than 0.1 eV above a gap of about 1.6 eV, with 2 electrons between them for every 26 atoms, and less than 0.1 eV below a gap of about 1.6 eV, with 2 holes between them for every 26 atoms.", "The crystal comes out as a metal with its U, which suits insulators: a U favours moments, and an order of charges or orbitals that would open a gap can be missed."]}, "run_times": {"relaxation_and_ground_state": ["The learned potential PET-OMat, first guess at the structure, which DFT may not use (13 atoms): 7 s on 4 vCPUs (AMD EPYC).", "r²SCAN+U+rVV10 single point, 2 runs (13 atoms, 25 k-points, spin-polarised): 32 s to 2.8 min each on 4 vCPUs.", "r²SCAN+U+rVV10 search for the lowest filling of the orbitals, 3 runs (spin-polarised, light settings): from 64 s (26 atoms, 4 k-points) to 7.8 min (13 atoms, 2×2×2 k-mesh) on 4 vCPUs, summing to 15 min.", "r²SCAN+U+rVV10 single point, 4 runs (13 atoms, spin-polarised): from 12 s (25 k-points) to 36 s (30 k-points) on 4 vCPUs, summing to 85 s.", "r²SCAN+U+rVV10 single point, 23 runs: from 7 s (26 atoms, 8 k-points, spin-polarised, light settings) to 48 s (26 atoms, 140 k-points, spin-polarised) on 16 vCPUs, summing to 7.7 min.", "r²SCAN+U+rVV10 relaxation, 5 runs (13 atoms, spin-polarised): from 18 s (108 k-points, 4 steps) to 99 s (108 k-points, 9 steps) on 16 vCPUs, summing to 3.4 min.", "r²SCAN+U+rVV10 single point with band energies (26 atoms, 140 k-points, bands at 219 k-points, spin-polarised): 75 s on 16 vCPUs (AMD EPYC).", "Together these used 4.6 vCPU-hours."]}}